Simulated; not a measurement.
{"formula": "Ti6RhTe2", "space_group": "P-62m", "property": "orbital make-up of the electronic states", "method": {"name": "r²SCAN, with Löwdin's projections of the states", "program": "our DFT code", "known_error": "In our tests on 61 crystals, our DFT code and VASP agreed within 0.05 eV on a centre and 1 point on a share nine times in ten, but another choice of orbitals often changes a share by 10 to 60% of itself, and typically moves a centre by 0.1 eV, or by 0.3 for an early metal's d and 0.7 for a metal's p."}, "notes": ["Our DFT code projects the states on free atoms' orbitals, made orthogonal by Löwdin's method, and our own script averages over energy, so counts and shares are approximate.", "A shell's centre is the mean energy of the middle 80% of its filled states, over all its element's atoms, and its marks are the means around their 10% and 90% points. Its count includes its share of the bonds, so a formally empty shell has one too.", "Energies are from the Fermi level, and states are counted down to −12 eV, or −17 for Ti 3d, Te 5s and Te 5p. A shell may have gaps between its marks, so its centre is a mean and needn't be a level. Weight in a distant band can pull a mark far out, and the centre too.", "Densities of states are of both spins, and are converged to about 5%, except beside narrow peaks and in dips. Those at the Fermi level are averaged over about 0.1 eV, so beside a steep edge they take in its tail.", "The rest of the states lies in shells that aren't named, such as most elements' outer s, or in no orbital, as between the atoms. Most metals' empty p shells aren't projected on, so their neighbours' counts and shares take in part of that weight.", "These states are calculated without spin–orbit coupling, which would split Te 5p."], "values": {"filled_shells": {"Ti 3d": {"electrons_per_atom": 3.0, "centre_eV": -1.61, "lower_mark_eV": -4.7, "upper_mark_eV": -0.3}, "Rh 4d": {"electrons_per_atom": 8.2, "centre_eV": -3.47, "lower_mark_eV": -4.0, "upper_mark_eV": -2.2}, "Te 5s": {"electrons_per_atom": 1.6, "centre_eV": -13.36, "lower_mark_eV": -14.0, "upper_mark_eV": -10.8}, "Te 5p": {"electrons_per_atom": 4.3, "centre_eV": -5.31, "lower_mark_eV": -6.8, "upper_mark_eV": -3.0}}, "states_at_the_fermi_level_per_eV_per_atom": 0.8, "mean_states_per_eV_per_atom_in_ranges_from_the_fermi_level": {"−1.5 to 0 eV": 1.02, "−0.3 to 0 eV": 0.89, "0 to 0.3 eV": 0.7, "0 to 1.5 eV": 1.14}, "shares_at_the_fermi_level_percent": {"Ti 3d": 89, "Rh 4d": 3, "Te 5p": 1, "the rest": 7}, "states_at_the_fermi_level_per_eV_per_atom_of_its_element": {"Ti 3d": 1.07, "Rh 4d": 0.25, "Te 5s": 0.007, "Te 5p": 0.03}}, "structure": {"cell": {"a": 7.289, "c": 3.488}, "sites": [["Ti", "3f", 0.4046, 0, 0], ["Ti", "3g", 0.7522, 0, 0.5], ["Rh", "1a", 0, 0, 0], ["Te", "2d", "1/3", "2/3", 0.5]], "relaxed_in": "r²SCAN", "starting_structure": "a calculated one from the Open Quantum Materials Database"}, "ground_state": {"method": "r²SCAN", "program": "our DFT code", "energy_above_hull_meV_per_atom": 75, "magnetic_order": "none"}, "notes_on_the_results": {"notes": ["Within 1.5 eV of the Fermi level the density of states, per eV and atom and averaged over about 0.1 eV, is highest (1.71) at the upper end of that range. Within 1.5 eV of the Fermi level it is lowest (0.61) at +0.30 eV."]}, "run_times": {"this_property": ["Our DFT code, r²SCAN single point with density of states (9 atoms, 360 k-points, 2,299-point k-mesh for the density of states): 24 s on 16 vCPUs (AMD EPYC)."]}}